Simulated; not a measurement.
{"property": "formation energy and charge levels of a defect in a 2D semiconductor or insulator", "host": "monolayer phosphorene (black phosphorus)", "formula": "P", "defect": "Bi on a site of P", "symbol": "Bi_P", "series": ["Atoms on a site of P, in monolayer phosphorene, with what is put in changing", "Monolayers with Bi on the site of an atom, with the host changing"], "method": "Plane-wave PAW DFT in our DFT code, on a free-standing monolayer that repeats only in its plane, with no symmetry and no vibrations. r²SCAN+rVV10 made 87 rough relaxations in a cell of 48 sites at one k-point, from different sites, remade bonds, random moves and net spins, and from the lowest neutral shapes among 120 relaxations in the learned potential PET-MAD and in another. r²SCAN+rVV10 relaxed the lowest few at each charge in the main cell of 144 sites at Γ, and HSE06, which has no dispersion here, relaxed the lowest few of those, and each charge's shape at the next. r²SCAN+rVV10 also tried HSE06's lowest. rev-vdW-DF2 relaxed only r²SCAN+rVV10's lowest, or failing that HSE06's. Each of these three functionals has its own lattice, which is held. Forces were brought under 0.025 eV/Å. The charges from −2 to +2 were tried. The screened hybrid is a single point on HSE06's structure. It is r²SCAN with a share of exact exchange that follows the sheet's calculated screening, from 7% at short range to 100% at long range. Spin–orbit coupling is only in the values that name it, which are single points with any moment along the normal. Each listed charge's lowest state in the main cell was tested by our DFT code's search for lower electronic states. A charged cell is corrected to a lone defect by our own form of the dielectric-slab correction (after Komsa and others, Phys. Rev. X 4, 031044), with r²SCAN+rVV10's static polarisabilities and the far atoms' potentials. The large cell has 256 sites.", "lab_check_and_known_error": "This kind missed its lab check for levels, sites and ionisation energies, and passed it for the type of doping. The levels were measured by tunnelling in Mo and W dichalcogenides on substrates, while these sheets are free, and are themselves uncertain by 0.1 to 0.35 eV. With spin–orbit shifts added, HSE06's one-electron levels missed 21 measured depths by 0.30 eV on average (14% of the gap, against a mark of 10%), mostly by being shallower, and ordered 87% of clearly different pairs rightly. Its charge transition levels missed 12 by 0.29 eV (15%), the screened hybrid's by 0.27 (14%), and both ordered only 55% rightly. HSE06 had the measured type of doping in 24 of 26 cases, and the site, shape or spin in 10 of 14, some of them measured on thicker crystals, and two hosts' ionisation energies missed by 3% on average. Before doubtful measurements were set aside those were 25 of 29, 10 of 15 and, for three hosts, 6%. No formation energy was checked against a measurement. In r²SCAN+rVV10, and mostly in Mo and W dichalcogenides, a cell about twice as large moved formation energies and levels by 0.02 eV on average (under 1% of the mean energy or gap), though a shallow carrier's can move by 0.2. In that functional VASP repeated 49 formation energies to 0.02 eV on average (0.7% of their mean size), and 99 levels to under 0.01 eV (0.3% of the gap). In 59 cases from across this kind, a search with three times the starts found an HSE06 state that was over 0.1 eV lower (4% of a typical gap) at 10 of 195 charges, by up to 0.85 eV, though at none in a Mo or W dichalcogenide.", "definitions": "A defect counts as named while its guests stay near their sites and no other atom leaves its own by most of a bond. Other defects of the same atoms, such as swaps, weren't searched in full. Charge transition levels are thermodynamic, between the lowest shapes and spins found at each charge, and include the weakly screened energy of charging a sheet in vacuum. Of the band gaps, only the screened hybrid's and G₀W₀'s have that energy too, so a level just beyond another method's edge (a negative depth) can be inside a free sheet's gap. The screened hybrid's depths can be a few tenths of an eV too large, as its gap is mostly wider than G₀W₀'s and lacks spin–orbit coupling. A substrate or a dielectric would narrow the gap, and make donors and acceptors shallower. A carrier spreads over the cell if its mean weight on the outer half of the atoms is over 60% of that on all. A charge that is only such a carrier isn't counted, and a method that doesn't hold a charge has no value for its levels. A defect that is positive at mid-gap acts as a donor, and one that is negative as an acceptor, while a neutral one may still be a deep trap. There two charges are given where a level lies within 0.1 eV, and a neutral defect's spread carrier counts as given up. The screening length is 2π times the in-plane polarisability. One-electron levels are Kohn–Sham eigenvalues above that method's valence band, aligned by the far atoms with no charge correction. They're among the ten bands on either side of the last filled one, less those that spread over the cell. Without spin or spin–orbit coupling each holds two electrons. HSE06's solid reservoirs have r²SCAN+rVV10's cells, which are scaled to its own minimum unless they hold layers, chains or molecules. In a limit that is rich in one of the host's elements, the monolayer sets the other's, and no further compound is considered. A method in which the monolayer is unstable against its elements has no such limits. Heights count from the bent sheet, and nearest atoms are in Å from the defect's middle, with z along the normal. Moments are Hirshfeld's. A small v is a vacancy.", "notes": ["At the charge +2, r²SCAN+rVV10 didn't hold a further hole at the defect.", "In r²SCAN+rVV10 the level to the charge +1 lies well inside the valence band, and isn't listed.", "At the charge -1, r²SCAN+rVV10 didn't hold a further electron at the defect.", "At the charge -2, r²SCAN+rVV10 didn't hold a further electron at the defect."], "host_values": {"lattice_constants_Å": {"HSE06": [3.284, 4.583], "r²SCAN+rVV10": [3.288, 4.587], "rev-vdW-DF2": [3.309, 4.541]}, "bonds_in_HSE06_Å": {"P–P": [2.2, 2.23]}, "band_gap_eV": {"HSE06": 1.6, "screened hybrid": 2.15, "r²SCAN+rVV10": 1.03, "rev-vdW-DF2": 0.78, "r²SCAN+rVV10 with spin–orbit coupling": 1.03, "G₀W₀ from r²SCAN, on HSE06's structure": 2.18}, "valence_band_from_the_vacuum_eV": {"HSE06": -5.46, "screened hybrid": -5.76, "r²SCAN+rVV10": -5.2, "rev-vdW-DF2": -5.16, "r²SCAN+rVV10 with spin–orbit coupling": -5.2}, "static_screening_length_in_r²SCAN+rVV10_Å": 32.4}, "formation_energy_when_neutral_eV": {"from solid Bi (R-3m) and black P": {"HSE06": 0.61, "r²SCAN+rVV10": 0.6, "rev-vdW-DF2": 0.55, "r²SCAN+rVV10 in the large cell": 0.58}, "with P from the monolayer itself": {"HSE06": 0.62, "r²SCAN+rVV10": 0.69, "rev-vdW-DF2": 0.65}}, "charge_with_the_Fermi_level_at_mid_gap": {"HSE06": "0", "screened hybrid": "0", "r²SCAN+rVV10": "0", "rev-vdW-DF2": "0"}, "charges_stable_within_the_gap": {"HSE06": [0], "screened hybrid": [0]}, "charge_transition_levels": [], "agreement_of_the_methods": "HSE06, r²SCAN+rVV10 and rev-vdW-DF2 agree on the sign of the formation energy from the elements, and span 0.06 eV, or 10% of the largest. HSE06, screened hybrid, r²SCAN+rVV10 and rev-vdW-DF2 agree on its charge at mid-gap.", "states": [{"charge": 0, "method": "HSE06", "net_spin_μB": 0, "structure": "One Bi lies 0.57 Å outwards and 0.21 Å sideways from a site of P, with 3 P at 2.62 (×2) and 2.66 Å. The sheet bends by 0.2 Å across the cell.", "Bader_charges_e": ["Bi +0.73"], "one_electron_levels_in_the_gap_eV": {"HSE06": [], "r²SCAN+rVV10 with spin–orbit coupling": []}, "nearest_atoms": ["Bi 0.00 0.00 1.72", "P 0.00 -0.65 -0.86", "P 1.86 1.80 1.33", "P -1.86 1.80 1.33", "P 1.65 2.47 -0.78", "P -1.65 2.47 -0.78", "P -3.38 0.23 1.15", "P 3.38 0.23 1.15"]}], "lowest_neutral_shapes_of_the_search": [{"method": "r²SCAN+rVV10, roughly, in the small cell", "above_the_lowest_eV": 0.0, "net_spin_μB": 0, "structure": "One Bi lies 0.56 Å outwards and 0.21 Å sideways from a site of P, with 3 P at 2.62 (×2) and 2.68 Å."}, {"method": "r²SCAN+rVV10, roughly, in the small cell", "above_the_lowest_eV": 1.05, "net_spin_μB": 0, "structure": "One P lies 0.29 Å outwards and 1.23 Å sideways from a site of P, with 2 P at 2.25 Å and 1 Bi at 2.61 Å. From it, that site's other neighbours are 1 P at 3.90 Å. One Bi lies 0.72 Å outwards and 0.98 Å sideways from a site of P, with 3 P at 2.61 and 2.71 (×2) Å. From it, that site's other neighbours are 1 P at 3.68 Å. Those two sites are 2.20 Å apart, in one plane of atoms. The sheet bends by 0.3 Å across the cell."}, {"method": "r²SCAN+rVV10, roughly, in the small cell", "above_the_lowest_eV": 1.37, "net_spin_μB": 0, "structure": "One P lies 0.70 Å inwards and 0.91 Å sideways from a site of P, with 3 P at 2.20, 2.28 and 2.40 Å and 1 Bi at 2.53 Å. One Bi lies 1.50 Å outwards and 1.02 Å sideways from a site of P, with 2 P at 2.53 and 2.60 Å. From it, that site's other neighbours are 1 P at 4.30 Å. Those two sites are 2.20 Å apart, in one plane of atoms. The sheet bends by 0.3 Å across the cell."}], "run_times": ["r²SCAN+rVV10 single point in our DFT code (48 atoms): 12 s on 4 vCPUs (AMD EPYC).", "r²SCAN+rVV10 rough relaxations of the search, up to eight in turn, in our DFT code, 17 runs (48 atoms): 118 to 1,523 s each on 4 vCPUs (AMD EPYC, Intel Xeon).", "relaxations with a learned potential, and not DFT (48 atoms): 5 s on one shared H100.", "relaxations with the learned potential PET-MAD, and not DFT (48 atoms): 95 s on 16 vCPUs (AMD EPYC).", "r²SCAN+rVV10 single point in our DFT code, 3 runs (144 atoms): 32 to 111 s each on 16 vCPUs (AMD EPYC, Intel Xeon).", "r²SCAN+rVV10 relaxation in our DFT code, 11 runs (144 atoms): 87 to 480 s each on 16 vCPUs (AMD EPYC, AMD EPYC 9755, Intel Xeon).", "HSE06 single point in our DFT code (144 atoms): 13 s on one H200.", "HSE06 relaxation in our DFT code (144 atoms): 14 s on one H100.", "HSE06 search for a lower electronic state in our DFT code (144 atoms): 29 s on one H100.", "r²SCAN+rVV10 search for a lower electronic state in our DFT code (144 atoms): 388 s on 16 vCPUs (Intel Xeon).", "screened hybrid single point in our DFT code (144 atoms): 35 s on one H200.", "screened hybrid single point with a search for a lower electronic state in our DFT code (144 atoms): 40 s on one H100.", "rev-vdW-DF2 single point in our DFT code (144 atoms): 20 s on 16 vCPUs (AMD EPYC).", "rev-vdW-DF2 relaxation with a search for a lower electronic state in our DFT code (144 atoms): 118 s on 16 vCPUs (Intel Xeon).", "r²SCAN+rVV10 spin–orbit single point in our DFT code (144 atoms): 10 s on one H100.", "r²SCAN+rVV10 spin–orbit single point with a search for a lower electronic state in our DFT code (144 atoms): 11 s on one H100.", "r²SCAN+rVV10 single point in our DFT code (256 atoms): 11 s on one H200.", "r²SCAN+rVV10 relaxation in our DFT code (256 atoms): 16 s on one H100."]}